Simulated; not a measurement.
{"formula": "TaMnPd6", "space_group": "P4/mmm", "property": "relaxed structure and formation energy", "method": {"name": "r²SCAN", "program": "dft", "known_error": "On magnetic metals in our tests, it missed measured formation enthalpies by 0.08 eV per atom and volumes by 2% on average. Its competing phases and elements may have used any of our builds. Put on one zero, their energies agreed within 0.13 meV per atom in nine of ten, but about one magnetic run in fifty ended in another state."}, "notes": ["A learned potential took the relaxation's first steps, and DFT finished it. No distortion of lower symmetry was looked for, except any that an order of spins or orbitals brings, so the crystal may be unstable against one.", "The values with spin–orbit coupling rest on a further run, with no atom moved and the spins started along c. All the others leave it out.", "The hull is built from a list of measured and predicted phases of these elements, in the same method. Most of those were relaxed by a learned potential and then loosely by DFT, which in a few left the potential's cell as it was.", "In our tests the cohesive energies of 22 transition metals missed by 0.4 eV per atom on average, and a compound carries its elements' errors in proportion.", "The states at the Fermi level are averaged over about 0.1 eV.", "A label such as Pd1 counts that element's sites, in the structure's order.", "The formation energy is relative to bcc Ta, antiferromagnetic δ-Mn (lower in r²SCAN than its usual form) and fcc Pd (ferromagnetic in r²SCAN, unlike the real metal; the moments lower that metal by about 10 meV per Pd atom).", "r²SCAN can give a metal moments that are too large, or that the real one lacks, and can choose the wrong order."], "caution": "Some of these results are doubtful; see the notes after them.", "structure": {"cell": {"a": 3.924, "c": 7.824}, "sites": [["Ta", "1a", 0, 0, 0], ["Mn", "1b", 0, 0, 0.5], ["Pd", "1c", 0.5, 0.5, 0], ["Pd", "1d", 0.5, 0.5, 0.5], ["Pd", "4i", 0, 0.5, 0.2444]], "relaxed_in": "r²SCAN", "before_relaxation": {"source": "a calculated one from the Alexandria database", "space_group": "P4/mmm", "cell": {"a": 3.955, "c": 7.871}, "sites": [["Ta", "1a", 0, 0, 0], ["Mn", "1b", 0, 0, 0.5], ["Pd", "1c", 0.5, 0.5, 0], ["Pd", "1d", 0.5, 0.5, 0.5], ["Pd", "4i", 0, 0.5, 0.2455]]}}, "values": {"formation_energy_eV_per_atom": -0.481, "energy_above_hull_meV_per_atom": 0, "cohesive_energy_eV_per_atom": 4.95, "band_gap_eV": 0.0, "states_at_fermi_level_per_eV_per_atom": 0.25, "unenhanced_sommerfeld_coefficient_mJ_per_K2_per_mol_of_atoms": 0.58, "density_g_per_cm3": 12.05, "volume_Å3_per_atom": 15.06, "magnetic_order": "ferromagnetic", "kind_of_order_is_decided_in_this_method": false, "net_moment_μB_per_formula_unit": 4.63, "formation_energy_with_spin_orbit_eV_per_atom": -0.48, "band_gap_with_spin_orbit_eV": 0.0, "states_at_fermi_level_with_spin_orbit_per_eV_per_atom": 0.24, "dimensions_of_bonding": 3, "is_polar": false, "nearest_neighbours_Å": {"Pd–Pd": 2.74, "Ta–Pd": 2.74, "Mn–Pd": 2.77}, "neighbours": {"Ta": "12 Pd (8 at 2.74 and 4 at 2.77 Å) [cuboctahedron]", "Mn": "12 Pd (4 at 2.77 and 8 at 2.80 Å) [cuboctahedron]", "Pd1": "8 Pd at 2.74 Å and 4 Ta at 2.77 Å [cuboctahedron]", "Pd2": "4 Mn at 2.77 Å and 8 Pd at 2.80 Å [cuboctahedron]", "Pd3": "2 Ta at 2.74 Å, 8 Pd (2 at 2.74, 4 at 2.77 and 2 at 2.80 Å) and 2 Mn at 2.80 Å [cuboctahedron]"}, "shortest_distances_of_other_pairs_Å": {"Ta–Mn": 3.91, "Ta–Ta": 3.92, "Mn–Mn": 3.92}, "lowest_mixture_of_other_formulas": [{"formula": "TaMn2Pd9", "space_group": "P4/mmm", "share_of_atoms": 0.75, "formation_energy_eV_per_atom": -0.429, "structure_is_from": "Alexandria"}, {"formula": "TaPd3", "space_group": "I4/mmm", "share_of_atoms": 0.25, "formation_energy_eV_per_atom": -0.481, "structure_is_from": "the Materials Project"}], "energy_above_that_mixture_meV_per_atom": -39}, "notes_on_the_results": {"notes": ["Another structure of this formula, one built by analogy with a form of MnPd₆Sb, in space group P4/mmm too, lies 4 meV per atom below the crystal, which counts as a tie, and has nearly the same volume.", "The relaxed crystal is itself among the listed phases, one from Alexandria.", "The magnetic order is undecided, since the lowest states are too close to rank with confidence.", "Its electrons could fill whole bands, but these overlap the next by at least 1.94 eV."]}, "run_times": {"relaxation_and_ground_state": ["The learned potential PET-OMat, first guess at the structure, which DFT may not use (8 atoms): 9 s on 4 vCPUs (Intel Xeon).", "r²SCAN single point, 12 runs (spin-polarised): from 7 s (8 atoms, 64 k-points) to 87 s (32 atoms, 96 k-points, light settings) on 4 vCPUs, summing to 5.7 min.", "r²SCAN single point, 3 runs (spin-polarised, light settings): from 12 s (16 atoms, 150 k-points) to 22 s (32 atoms, 98 k-points) on 16 vCPUs (AMD EPYC), summing to 47 s.", "r²SCAN relaxation, 2 runs (8 atoms, spin-polarised): 20 s (294 k-points, 6 steps) and 56 s (784 k-points, 4 steps) on 4 vCPUs.", "r²SCAN relaxation, 2 runs (spin-polarised, 4 steps): 15 s (8 atoms, 810 k-points) and 25 s (16 atoms, 392 k-points) on 16 vCPUs (AMD EPYC).", "r²SCAN single point with band energies (8 atoms, 784 k-points, bands at 186 k-points, spin-polarised): 22 s on 16 vCPUs (Intel Xeon).", "r²SCAN single point with density of states (8 atoms, 144 k-points, 1,152-point k-mesh for the density of states, spin-polarised): 27 s on 4 vCPUs (Intel Xeon 6975P-C).", "r²SCAN+SOC single point with density of states (8 atoms, 144 k-points, 1,152-point k-mesh for the density of states): 48 s on 4 vCPUs (AMD EPYC 9R45).", "Together these used 63 vCPU-minutes."]}}